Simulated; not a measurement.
{"formula": "C14H11FN2OS", "space_group": "P-1", "property": "electric field gradients and quadrupole couplings", "method": {"name": "r²SCAN+rVV10", "program": "dft", "known_error": "In our tests on 74 crystals, 83 quadrupole couplings of various elements lay typically 10% from the measured ones, and within 25% four times in five, though small ones can be far off."}, "notes": ["The gradients are for atoms at rest. Vzz is the tensor's principal value of largest size. A coupling is the size of eQVzz/h, for the isotope's tabulated quadrupole moment Q (Stone, IAEA, INDC(NDS)-0833, 2021). A site's number counts its element's sites in the structure's order.", "Our tests had no ²H, and no ¹⁴N in a molecule. Where water or a CH₃, NH₃ or NH₄ group turns, a measured coupling is an average, and can be far smaller.", "The remaining notes are on the crystal's structure and ground state.", "In a crystal of molecules, the gap in r²SCAN+rVV10 was typically 35 to 45% narrower than by G₀W₀ in our tests."], "caution": "Some of these results are doubtful; see the notes after them.", "structure": {"cell": {"a": 5.309, "b": 9.757, "c": 12.192, "alpha": 87.42, "beta": 92.7, "gamma": 94.33}, "sites": [["C", "2i", 0.0133, 0.2392, 0.3807], ["C", "2i", 0.0314, 0.0273, 0.6962], ["C", "2i", 0.0651, 0.7324, -0.0042], ["C", "2i", 0.0631, 0.3984, 0.8413], ["C", "2i", 0.1078, 0.3586, 0.9514], ["C", "2i", 0.1555, 0.6525, 0.2157], ["C", "2i", 0.1583, 0.0666, 0.2668], ["C", "2i", 0.1726, 0.8574, 0.5842], ["C", "2i", 0.1825, 0.1996, 0.3059], ["C", "2i", 0.2, 0.99, 0.6208], ["C", "2i", 0.2839, 0.7834, 0.0521], ["C", "2i", 0.3277, 0.743, 0.1618], ["C", "2i", 0.3374, 0.4952, 0.6941], ["C", "2i", 0.3866, 0.2957, 0.2621], ["H", "2i", 0.0199, 0.3423, 0.4106], ["H", "2i", 0.0281, 0.7638, 0.9106], ["H", "2i", 0.0472, 0.1314, 0.7244], ["H", "2i", 0.1902, 0.6228, 0.3012], ["H", "2i", 0.2787, 0.3979, 0.9951], ["H", "2i", 0.2898, 0.0381, 0.2081], ["H", "2i", 0.3203, 0.5728, 0.8415], ["H", "2i", 0.3482, 0.0622, 0.5903], ["H", "2i", 0.4209, 0.8522, 0.01], ["H", "2i", 0.4213, 0.399, 0.4079], ["H", "2i", 0.4984, 0.7809, 0.2066], ["O", "2i", 0.4666, 0.282, 0.1704], ["N", "2i", 0.2409, 0.4958, 0.7935], ["N", "2i", 0.4807, 0.3988, 0.3294], ["S", "2i", 0.2634, 0.3785, 0.5995], ["F", "2i", 0.3348, 0.8196, 0.5112]], "relaxed_in": "r²SCAN+rVV10", "starting_structure": "a measured one from the Crystallography Open Database"}, "values": {"sites": {"C1": {"Vzz_1e21_V_per_m2": 2.35, "asymmetry": 0.09}, "C2": {"Vzz_1e21_V_per_m2": 3.36, "asymmetry": 0.15}, "C3": {"Vzz_1e21_V_per_m2": 3.03, "asymmetry": 0.08}, "C4": {"Vzz_1e21_V_per_m2": -3.03, "asymmetry": 0.28}, "C5": {"Vzz_1e21_V_per_m2": 2.64, "asymmetry": 0.26}, "C6": {"Vzz_1e21_V_per_m2": 2.77, "asymmetry": 0.23}, "C7": {"Vzz_1e21_V_per_m2": 3.0, "asymmetry": 0.19}, "C8": {"Vzz_1e21_V_per_m2": -4.38, "asymmetry": 0.81}, "C9": {"Vzz_1e21_V_per_m2": 2.03, "asymmetry": 0.72}, "C10": {"Vzz_1e21_V_per_m2": 2.83, "asymmetry": 0.21}, "C11": {"Vzz_1e21_V_per_m2": 3.03, "asymmetry": 0.1}, "C12": {"Vzz_1e21_V_per_m2": 2.95, "asymmetry": 0.12}, "C13": {"Vzz_1e21_V_per_m2": -2.26, "asymmetry": 0.92}, "C14": {"Vzz_1e21_V_per_m2": 3.39, "asymmetry": 0.75}, "H1": {"Vzz_1e21_V_per_m2": 2.79, "asymmetry": 0.07, "isotope": "2H", "quadrupole_coupling_size_MHz": 0.193, "highest_NQR_line_MHz": 0.148}, "H2": {"Vzz_1e21_V_per_m2": 2.89, "asymmetry": 0.05, "isotope": "2H", "quadrupole_coupling_size_MHz": 0.2, "highest_NQR_line_MHz": 0.152}, "H3": {"Vzz_1e21_V_per_m2": 2.82, "asymmetry": 0.05, "isotope": "2H", "quadrupole_coupling_size_MHz": 0.195, "highest_NQR_line_MHz": 0.149}, "H4": {"Vzz_1e21_V_per_m2": 2.87, "asymmetry": 0.06, "isotope": "2H", "quadrupole_coupling_size_MHz": 0.198, "highest_NQR_line_MHz": 0.152}, "H5": {"Vzz_1e21_V_per_m2": 2.88, "asymmetry": 0.07, "isotope": "2H", "quadrupole_coupling_size_MHz": 0.199, "highest_NQR_line_MHz": 0.153}, "H6": {"Vzz_1e21_V_per_m2": 2.88, "asymmetry": 0.05, "isotope": "2H", "quadrupole_coupling_size_MHz": 0.199, "highest_NQR_line_MHz": 0.152}, "H7": {"Vzz_1e21_V_per_m2": 2.85, "asymmetry": 0.2, "isotope": "2H", "quadrupole_coupling_size_MHz": 0.197, "highest_NQR_line_MHz": 0.157}, "H8": {"Vzz_1e21_V_per_m2": 2.83, "asymmetry": 0.05, "isotope": "2H", "quadrupole_coupling_size_MHz": 0.196, "highest_NQR_line_MHz": 0.149}, "H9": {"Vzz_1e21_V_per_m2": 2.9, "asymmetry": 0.06, "isotope": "2H", "quadrupole_coupling_size_MHz": 0.201, "highest_NQR_line_MHz": 0.153}, "H10": {"Vzz_1e21_V_per_m2": 3.12, "asymmetry": 0.19, "isotope": "2H", "quadrupole_coupling_size_MHz": 0.215, "highest_NQR_line_MHz": 0.172}, "H11": {"Vzz_1e21_V_per_m2": 2.86, "asymmetry": 0.05, "isotope": "2H", "quadrupole_coupling_size_MHz": 0.198, "highest_NQR_line_MHz": 0.151}, "O": {"Vzz_1e21_V_per_m2": -15.1, "asymmetry": 0.15, "isotope": "17O", "quadrupole_coupling_size_MHz": 9.35, "highest_NQR_line_MHz": 2.79}, "N1": {"Vzz_1e21_V_per_m2": -6.29, "asymmetry": 0.59, "Vzz_axis": "at 87° to the line to its nearest atom, an H", "isotope": "14N", "quadrupole_coupling_size_MHz": 3.11, "highest_NQR_line_MHz": 2.79}, "N2": {"Vzz_1e21_V_per_m2": -6.77, "asymmetry": 0.43, "Vzz_axis": "at 90° to the line to its nearest atom, an H", "isotope": "14N", "quadrupole_coupling_size_MHz": 3.35, "highest_NQR_line_MHz": 2.87}, "S": {"Vzz_1e21_V_per_m2": 20.1, "asymmetry": 0.88, "isotope": "33S", "quadrupole_coupling_size_MHz": 33.7, "highest_NQR_line_MHz": 18.9}, "F": {"Vzz_1e21_V_per_m2": 27.4, "asymmetry": 0.18}}}, "ground_state": {"method": "r²SCAN+rVV10", "program": "dft", "energy_above_hull_meV_per_atom": 234, "magnetic_order": "none"}, "notes_on_the_results": {"notes": ["By Löwdin's projections, N1's p orbital along the axis of Vzz holds 1.55 electrons, and the two across it 1.25 each on average; N2's p orbital along the axis of Vzz holds 1.57 electrons, and the two across it 1.24 each on average. These counts move charge from anions to cations, so they compare only between sites with like neighbours, and to about 0.03 electron. In our tests such counts followed large changes of a gradient, but not always those of about 10%.", "Where the asymmetry is near 1, Vzz's sign and axis say little.", "The remaining notes are on the crystal's structure and ground state.", "Its volume ends 7% smaller and its cell's a ends 6% shorter than in the measured structure from which it began. The calculation leaves out thermal and zero-point expansion."]}, "run_times": {"this_property": ["r²SCAN+rVV10 single point with electric field gradients (60 atoms, 64 k-points): 16 s on 16 vCPUs (AMD EPYC).", "r²SCAN+rVV10 single point (60 atoms, 64 k-points): 55 s on 16 vCPUs (Intel Xeon).", "Together these used 19 vCPU-minutes."]}}